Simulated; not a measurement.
{"formula": "Zr4AuAlN2", "space_group": "P-6m2", "property": "Bader charges", "method": {"name": "r²SCAN, with Bader's analysis of the density", "program": "our DFT code", "known_error": "In our tests on over 100 crystals, our DFT code's and VASP's mean charges of an element differed by 0.01 e in the median, and by about 0.3 e at most, in perchlorates, where our DFT code's match a calculation with all the electrons."}, "notes": ["Sites are numbered by element in the order of the structure's list, and are given only where an element's atoms differ by 0.05 e or more.", "A Bader charge is not an oxidation state: in a salt it's usually smaller, and in an alloy it also counts how the atoms share the space.", "Our own script averages the atoms' charges, and gives any maximum of the density on a bond between two like atoms of a non-metal or metalloid to those atoms.", "Electrons between the atoms, as in an electride, count as an atom's unless the density has a maximum there.", "The values leave out spin–orbit coupling."], "structure": {"cell": {"a": 3.277, "c": 14.159}, "sites": [["Zr", "2g", 0, 0, 0.337], ["Zr", "2h", "1/3", "2/3", 0.159], ["Au", "1a", 0, 0, 0], ["Al", "1d", "1/3", "2/3", 0.5], ["N", "2i", "2/3", "1/3", 0.2464]], "relaxed_in": "r²SCAN", "starting_structure": "a calculated one from the Open Quantum Materials Database"}, "values": {"mean_charges_e": {"Zr": 1.59, "Au": -1.48, "Al": -0.97, "N": -1.96}, "charges_of_unlike_sites_e": {"Zr1": 1.43, "Zr2": 1.76}, "mean_basin_volumes_Å3": {"Zr": 14.1, "Au": 26.2, "Al": 24.3, "N": 12.5}}, "ground_state": {"method": "r²SCAN", "program": "our DFT code", "energy_above_hull_meV_per_atom": 98, "magnetic_order": "none"}, "run_times": {"this_property": ["Our DFT code, r²SCAN single point with Bader charges (8 atoms, 900 k-points): 18 s on 4 vCPUs (AMD EPYC)."]}}